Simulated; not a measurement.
{"formula": "C2H6N3O4PS", "space_group": "Cc", "property": "refractive index and optical absorption", "method": {"name": "r²SCAN+rVV10 by independent particles, moved to HSE06's gap, without excitons, local fields, phonons or spin–orbit coupling", "program": "dft", "known_error": "In our tests on three crystals of molecules or rare-gas atoms the refractive index was 6 to 9% too high, partly because their relaxed cells are denser than the measured ones."}, "notes": ["Local fields, which are strong in a molecule or a molecular ion, would lower the index most along its bonds, and can halve the birefringence, though they hardly changed a carbonate's.", "The onsets rest on HSE06's gap, which is too narrow in such crystals, and leave out excitons, which lower a real edge and so take back much of that error, or reverse it. In our two tests, that gap lay 0.3 and 0.4 eV above the measured edge of absorption.", "Coordinates of k are in the reciprocal axes of the conventional cell.", "The remaining notes are on the crystal's structure and ground state.", "In a crystal of molecules, the gap in r²SCAN+rVV10 was typically 35 to 45% narrower than by G₀W₀ in our tests."], "structure": {"cell": {"a": 4.378, "b": 21.835, "c": 7.446, "beta": 95.41}, "sites": [["C", "4a", 0, 0.1304, 0], ["C", "4a", 0.0764, 0.2389, 0.0484], ["H", "4a", 0.0105, 0.1014, 0.5432], ["H", "4a", 0.0513, 0.0604, 0.8309], ["H", "4a", 0.1274, 0.2874, 0.0408], ["H", "4a", 0.3132, 0.3703, 0.7559], ["H", "4a", 0.3559, 0.4587, 0.5196], ["H", "4a", 0.4189, 0.0216, 0.2331], ["P", "4a", 0.4742, 0.0638, 0.5011], ["O", "4a", 0.1209, 0.4892, 0.1083], ["O", "4a", 0.2078, 0.3875, 0.9592], ["O", "4a", 0.225, 0.093, 0.6121], ["O", "4a", 0.2876, 0.0429, 0.3212], ["N", "4a", 0.4023, 0.3463, 0.6512], ["N", "4a", 0.4448, 0.2853, 0.6788], ["N", "4a", 0.4739, 0.4269, 0.4496], ["S", "4a", 0.163, 0.1884, 0.8803]], "relaxed_in": "r²SCAN+rVV10", "starting_structure": "a measured one from the Crystallography Open Database"}, "values": {"refractive_index_at_long_wavelengths": 1.68, "electronic_permittivity": 2.83, "refractive_index_at_589_nm": 1.71, "refractive_index_at_589_nm_by_polarisation": {"at 33° from a": 1.54, "at 27° from c": 1.78, "along b": 1.8}, "birefringence_at_long_wavelengths": 0.237, "birefringence_at_589_nm": 0.261, "abbe_number": 36, "onset_of_direct_absorption_at_1_per_μm_eV": 4.94, "onset_above_band_gap_eV": 0.02, "onset_of_direct_absorption_at_10_per_μm_eV": 4.97, "direct_absorption_at_589_nm_per_μm": 0, "efficiency_of_an_ideal_solar_cell_0.5_μm_thick_by_direct_absorption_percent": 0.0}, "ground_state": {"method": "r²SCAN+rVV10", "program": "dft", "energy_above_hull_meV_per_atom": 142, "magnetic_order": "none"}, "notes_on_the_results": {"notes": ["Every transition is moved up by 0.96 eV, which makes the least direct gap 4.94 eV, as in HSE06. That is also its band gap, to within 0.02 eV.", "The transition across r²SCAN+rVV10's least direct gap, at the zone-boundary point k = (0, 1, 0), is weak: its Kane energy 2|p|²/m is 0.38 eV, as a mean over polarisations. The first transition at that point whose mean Kane energy is 1 eV or more lies 0.87 eV higher. But absorption is strong just above that gap, so the transition across the least direct gap doesn't describe the edge.", "Some polarisation reaches 1 per μm at 4.94 eV, and at 5.32 eV all of them do, a spread of 0.38 eV. The first polarisation lies along b and the last at 48° from a, 90° apart.", "Up to 12 eV, the mean ε₂, smoothed by 0.1 eV, has 5 peaks, of which the lowest in energy and the most prominent are 1.4 at 5.2 eV, 2.3 at 6.1 eV, 3.4 at 8.1 eV and 2.6 at 10.9 eV."]}, "run_times": {"this_property": ["HSE06 single point with band energies (34 atoms, 36 k-points, bands at 4 k-points): 29 s on 16 vCPUs (AMD EPYC).", "r²SCAN+rVV10 single point with independent-particle optics (34 atoms, 60 k-points, 30-point k-mesh for the optics, 149 bands, k·p interpolation between the k-points): 20 s on 16 vCPUs (AMD EPYC).", "r²SCAN+rVV10 single point with independent-particle optics (34 atoms, 60 k-points, 1 k-point for the optics, 53 empty bands): 27 s on 16 vCPUs (AMD EPYC).", "Together these used 20 vCPU-minutes."]}}